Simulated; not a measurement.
{"formula": "Mn3Ir", "space_group": "Pm-3m", "property": "magnetocrystalline anisotropy and orbital moments", "method": {"name": "r²SCAN with spin–orbit coupling, in the projected form, by second variation, summed by tetrahedra, without the spins' canting", "program": "dft", "known_error": "On 20 ferromagnetic metals in our tests, given their measured structures and orders, it had the measured easy direction for 16 and the anisotropy constant within a factor of two for 10, but another order can reverse its sign. r²SCAN has no unique form for spins that can tilt. On 60 random magnets with small cells, in the DFT code but with smearing, older PAW data and coarser k-meshes, the spin–orbit part in its multicollinear form, which we trust less, differed from the projected form's by a median of 21%, and had the other sign for 6."}, "notes": ["The anisotropy field is 2K/M, the magnetic hardness is √(K/μ₀M²), and the bound on the energy product is for a coercivity as large as that field.", "With so heavy an element, second variation can be a third off a self-consistent result.", "The anisotropy is for 0 K, and includes the dipolar energy. We haven't tested the orbital moments against measurements.", "The remaining notes are on the crystal's structure and ground state.", "r²SCAN can give a metal moments that are too large, or that the real one lacks, and can choose the wrong order.", "r²SCAN's large moments on Mn made several metals' volumes over 5% too large in our tests."], "caution": "The crystal's structure or ground state is in some doubt; see the notes after the results.", "structure": {"cell": {"a": 3.817}, "sites": [["Mn", "3c", 0, 0.5, 0.5], ["Ir", "1a", 0, 0, 0]], "relaxed_in": "r²SCAN", "starting_structure": "a calculated one from the Alexandria database"}, "values": {"anisotropy_constant_MJ_per_m3": 14.5, "anisotropy_energy_meV_per_magnetic_atom": 1.7, "easy_axis": "c", "direction_is_clear_of_the_k_point_error": true, "anisotropy_field_T": 47, "magnetic_hardness_parameter": 5.51, "bound_on_the_energy_product_kJ_per_m3": 120, "spin_magnetisation_T": 0.78, "orbital_moments_μB": {"spins along c": {"Mn": 0.032, "Ir": 0.029}, "spins along a": {"Mn": 0.03, "Ir": -0.009}}}, "ground_state": {"method": "r²SCAN", "program": "dft", "energy_above_hull_meV_per_atom": 0, "magnetic_order": "ferrimagnetic"}, "notes_on_the_results": {"notes": ["In the calculated order, spins are opposed in 2/3 of the Mn–Mn pairs at 2.70 Å and in none at 3.82 Å. The real crystal's pattern can be another.", "Spin–orbit coupling is added to the collinear state by second variation. In r²SCAN the spin moments within atomic spheres are Mn 3.65 and −3.74; Ir 0.14 μB.", "The easy axis is c. Spins at right angles to it, along a, cost 1.68 meV per magnetic atom more, so K = 14.53 MJ/m³, to within about 0.30 from the k-points and how they are summed. The order has less symmetry than the crystal, and these directions are for one of its domains.", "In meV per magnetic atom, the energy along a less that along c is made of +1.77 from spin–orbit coupling in second variation with smearing, +0.01 from removing the smearing and −0.10 from the dipolar fields between the atoms (without a sample's shape). Half the change in each element's spin–orbit energy is Mn +0.17, Ir +1.56. That splits what two elements cause together equally between them, and would add up to the first part if second order were exact.", "Orbital moments are means over a site's atoms, projected on orthogonalised (Löwdin) atomic orbitals, in second variation, and positive where parallel to the atom's spin.", "The dipolar part is summed over the spin density of the run without spin–orbit coupling. It leaves out each atom's field on itself, taking an atom to be all the points that lie nearest to it.", "In its projected form, r²SCAN sees the spin density only along the direction that is being tested, so a tilt of the spins away from that direction has no exchange field. Symmetry lets the spins cant when they lie along some of these directions. The projected form leaves out the energy of that canting, which can exceed the whole anisotropy, and reverse its sign.", "The finest k-mesh has 5,488 points. The directions' energies are summed on it by tetrahedra, which have no smearing but converge more slowly with the k-mesh. The density, the spin and orbital moments and the elements' shares have a Gaussian smearing of 0.1 eV. The PAW data and the cutoff, of 627 eV, are the defaults of the DFT code.", "The remaining notes are on the crystal's structure and ground state.", "A non-collinear magnetic order, of which none was calculated, is likely to be lower.", "In its magnetic order, a distortion strains the crystal by up to 2.3%, which is averaged out in the structure that is given."]}, "run_times": {"this_property": ["r²SCAN single point (4 atoms, 686 k-points, spin-polarised): 11 s on 4 vCPUs (Intel Xeon).", "NumPy and SciPy, dipolar sum over the spin density: 2 s on 4 vCPUs (Intel Xeon).", "r²SCAN single point with force-theorem magnetic anisotropy, continued from the converged state (4 atoms, 686 k-points, 5,488-point k-mesh for the non-self-consistent bands, spin-polarised): 89 s on 4 vCPUs (Intel Xeon).", "Together these used 6.8 vCPU-minutes."]}}